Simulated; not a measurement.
{"material": "amorphous SiO₂/largely crystalline HfO₂ with an oxide layer of 75% Sm and 25% Al", "family": "dipole layers between amorphous silica and largely crystalline hafnia", "design": {"dopant": "Sm", "codopant": "Al", "share": 25}, "added_cations_1e14_per_cm2": {"Al": 1.81, "Sm": 5.44}, "method": "Learned potentials made this structure. NEP89 quenched the two films, and PET-MAD relaxed them, and then, with every mass set to 25 u, melted the middle of the stack at 5000 K, held it at 3200 K for 4.5 ps, cooled it to 1400 K in 9 ps and then to 100 K, and relaxed it. r²SCAN in our DFT code at 500 eV (PAW, Γ point, dipole correction) then relaxed it for up to 12 steps, towards 0.12 eV/Å. Atoms tagged 0 stayed where the potentials put them, and those tagged 2 moved as one body. The undoped stacks' and crystalline oxides' values were calculated beforehand in our DFT code, with the same PAW files. A threshold shift is the vacuum step of a blank, which is the same stack with a layer of HfO₂, less this stack's. The learned potential is poor for open 4f shells, so it melted Y in place of Sm, and only the DFT relaxation tells the two apart. There Sm is trivalent, with its 4f electrons held in the core, so their levels are left out of the gap.", "check_against_measurements": "This method missed its check: for six elements, differences between mean shifts were 0.32 V off, where 0.25 was allowed and predicting no change gives 0.44. That supports a large change's direction, and not its size. The other quantities are unchecked. Measured with Al alone, in other stacks: +40 mV for each 10¹⁴/cm² (Suarez-Segovia et al., IEEE Electron Device Letters), and +0.12 V for 0.56 nm of its oxide (Zheng et al., IEEE Transactions on Electron Devices, 2022). No measured shift was compared for Sm.", "limits": "There is no silicon channel, gate metal or fixed charge, and the layer was put at the interface by hand. The potentials have no explicit long-range electrostatics. PET-MAD's energies favour large dipoles more than r²SCAN's do, so it probably exaggerates differences between layers. The slab's free faces can set its gap. The melt's height is fixed by an assumed volume for each oxide, which the added thickness mostly repeats.", "note": "This is one small glass. Its step scatters from glass to glass by 0.6 to 1.2 V, depending on the layer, so only the mean of many is a prediction. A state's shares are as our DFT code divides it among the atoms, and another division would give other shares.", "caution": "Some of these results are doubtful; see the notes after them.", "zero_of_the_shifts": "The blank only adds HfO₂ to HfO₂, which should shift nothing, yet its vacuum step lies 0.26 ± 0.05 V from that of the stack with no layer, for an unknown cause. So the zero of these shifts is unsure by about that much, and those from the blank were mostly more negative than the measured ones.", "threshold_shift_of_all_cells_V": {"mean": -0.41, "standard_error": 0.08, "cells": 128, "mean_from_the_stack_with_no_layer": -0.145}, "r2SCAN": {"vacuum_step_hafnia_less_silica_eV": -0.768, "slab_gap_eV": 4.519, "highest_filled_state_shares": {"Si": 0.01, "O": 0.95, "Hf": 0.03, "Al": 0.0, "Sm": 0.01}, "lowest_empty_state_shares": {"Si": 0.0, "O": 0.4, "Hf": 0.6, "Al": 0.0, "Sm": 0.0}, "threshold_shift_V": -0.194, "largest_force_left_eV_per_angstrom": 0.098, "dopants": {"Al": {"effective_coordination_number": 4.34, "oxygen_bond_angstrom": 1.811, "share_of_its_oxygens_on_Si": 0.22, "share_of_its_oxygens_on_Hf": 0.78}, "Sm": {"effective_coordination_number": 5.86, "oxygen_bond_angstrom": 2.344, "share_of_its_oxygens_on_Si": 0.44, "share_of_its_oxygens_on_Hf": 0.6}}, "Si_O_Si_bridges": 42, "oxygens_on_one_Si": 12, "O_O_bonds": 0}, "structure_from_the_learned_potentials": {"cell_angstrom": [10.5, 10.5, 29.0], "elements": "Si O Si O O Si Si O Si O O O O Si O Si O O O O Si O Si O O Si Si Si O O O O Si O O Si O O O Si O O O Si O Si O O O O O O O Si Si O O O O O O O Si Si Si O Si O O Si O O Hf Hf Hf Hf Hf O O O Hf Hf O Hf Hf O O O O O O Hf O O O O O O Hf Hf O Hf O O O O O O Hf O O O Hf O Hf O Hf Hf O O O O O Hf O Hf O O O O O Hf Hf O Hf Hf O O O O O O O O Al O O Sm O Sm O O O Sm O Al O O Sm O Sm Sm O O", "tags": "11110010100100000000010111100001010100101010001010110011000111111111001122212222211122112112121211111212111212122212112122121212122112212111212211111111111111111111", "positions_angstrom": [[6.994, 4.767, 9.067], [3.273, 1.768, 12.149], [0.18, 8.951, 14.969], [0.727, 7.482, 15.442], [0.617, 8.298, 5.692], [5.634, 7.336, 8.373], [8.042, 4.983, 15.165], [6.863, 6.361, 8.823], [0.028, 7.998, 11.91], [8.092, 10.269, 7.769], [0.619, 5.64, 5.828], [5.13, 8.089, 9.693], [3.835, 1.949, 5.202], [0.667, 4.243, 6.658], [4.625, 6.351, 7.547], [8.202, 0.136, 6.174], [4.425, 3.103, 7.444], [7.179, 9.641, 5.362], [0.771, 4.534, 8.257], [8.822, 2.155, 8.403], [4.677, 1.736, 8.282], [5.713, 4.148, 9.789], [8.435, 2.931, 7.036], [2.606, 8.715, 9.412], [8.596, 3.96, 14.064], [2.562, 6.188, 11.639], [3.115, 0.91, 10.8], [1.352, 7.004, 6.288], [7.817, 1.752, 6.051], [5.42, 7.312, 5.201], [9.778, 3.491, 6.336], [0.255, 8.891, 10.524], [3.579, 0.453, 5.845], [8.959, 2.086, 12.282], [2.006, 3.444, 6.226], [3.821, 8.552, 10.473], [9.753, 10.49, 5.694], [1.272, 7.04, 7.922], [3.606, 7.445, 11.619], [5.799, 8.831, 5.767], [3.999, 10.038, 11.164], [2.869, 7.014, 5.74], [10.446, 8.893, 13.262], [7.788, 0.97, 8.817], [6.238, 1.427, 8.606], [0.658, 9.84, 6.19], [8.134, 4.805, 10.26], [2.009, 0.063, 5.635], [10.259, 6.238, 9.854], [0.725, 9.852, 7.799], [8.066, 0.534, 10.336], [7.427, 10.388, 12.86], [3.978, 0.544, 7.423], [3.627, 3.347, 6.048], [9.294, 5.641, 10.999], [1.712, 0.511, 10.087], [5.976, 8.555, 7.36], [4.214, 4.76, 5.449], [7.401, 4.099, 7.559], [1.193, 6.885, 12.164], [9.102, 7.095, 11.851], [3.942, 1.867, 9.744], [9.699, 3.338, 13.017], [1.087, 5.891, 9.047], [7.756, 1.105, 11.836], [7.236, 6.27, 14.59], [1.227, 9.598, 9.38], [9.992, 4.564, 11.963], [4.566, 9.791, 5.284], [4.319, 6.324, 5.944], [3.846, 6.113, 17.988], [2.324, 5.726, 10.075], [6.79, 4.418, 22.267], [9.378, 2.664, 23.366], [4.127, 9.667, 23.359], [2.816, 4.344, 17.658], [9.38, 9.664, 23.363], [8.231, 0.918, 23.791], [5.381, 6.165, 21.783], [2.66, 6.166, 21.978], [1.544, 4.417, 22.27], [5.165, 6.069, 19.64], [6.47, 2.307, 18.017], [0.201, 2.728, 19.54], [9.377, 6.163, 23.365], [5.421, 4.42, 23.742], [1.543, 4.625, 16.014], [1.396, 4.406, 20.1], [0.171, 7.919, 23.732], [1.306, 7.919, 20.154], [6.778, 8.198, 16.487], [1.544, 7.918, 22.262], [1.245, 6.35, 17.885], [8.23, 4.417, 23.794], [6.573, 6.199, 18.133], [0.17, 4.413, 23.74], [4.927, 2.914, 13.951], [0.839, 0.852, 20.101], [2.748, 8.007, 17.92], [2.082, 0.745, 16.892], [3.942, 1.033, 19.964], [6.793, 7.912, 22.264], [3.14, 1.763, 15.561], [2.657, 2.669, 21.982], [6.567, 0.939, 20.204], [9.377, 7.563, 19.112], [3.942, 7.97, 16.295], [0.132, 2.659, 21.784], [5.068, 2.655, 19.625], [7.911, 6.163, 21.972], [6.53, 4.385, 20.081], [5.378, 2.675, 21.783], [6.794, 0.917, 22.264], [2.657, 9.668, 21.971], [0.059, 9.528, 19.604], [5.42, 0.919, 23.731], [5.279, 9.563, 16.304], [4.962, 9.918, 19.747], [8.231, 7.91, 23.791], [8.704, 9.997, 18.843], [7.906, 2.669, 21.977], [2.98, 7.921, 23.789], [4.025, 8.113, 19.472], [4.128, 2.669, 23.368], [1.373, 2.469, 17.898], [1.541, 0.917, 22.264], [6.299, 9.998, 18.165], [2.98, 0.916, 23.79], [5.808, 0.879, 15.568], [0.129, 9.668, 21.778], [5.421, 7.918, 23.735], [7.605, 8.232, 18.409], [5.212, 2.732, 16.032], [2.98, 4.42, 23.799], [4.129, 6.168, 23.368], [0.246, 6.133, 19.677], [5.38, 9.663, 21.776], [6.554, 7.978, 20.092], [9.578, 4.602, 19.244], [9.216, 5.394, 16.258], [0.136, 6.162, 21.785], [4.046, 2.743, 17.773], [0.171, 0.912, 23.738], [7.903, 9.664, 21.982], [0.441, 5.968, 16.261], [6.868, 4.192, 16.068], [4.014, 4.386, 19.694], [2.54, 3.506, 14.271], [9.158, 9.131, 15.468], [5.23, 0.654, 13.386], [5.514, 9.133, 14.327], [8.923, 2.157, 18.801], [1.166, 10.171, 15.438], [4.811, 3.44, 11.599], [3.176, 4.946, 12.463], [7.588, 0.953, 18.735], [1.242, 9.486, 18.014], [3.668, 10.122, 17.578], [7.797, 4.146, 18.23], [6.315, 1.878, 11.811], [5.418, 6.286, 16.167], [7.636, 8.509, 14.145], [0.578, 2.958, 13.687], [4.067, 4.504, 15.96]]}, "structure_after_r2SCAN": {"cell_angstrom": [10.5, 10.5, 29.0], "elements": "Si O Si O O Si Si O Si O O O O Si O Si O O O O Si O Si O O Si Si Si O O O O Si O O Si O O O Si O O O Si O Si O O O O O O O Si Si O O O O O O O Si Si Si O Si O O Si O O Hf Hf Hf Hf Hf O O O Hf Hf O Hf Hf O O O O O O Hf O O O O O O Hf Hf O Hf O O O O O O Hf O O O Hf O Hf O Hf Hf O O O O O Hf O Hf O O O O O Hf Hf O Hf Hf O O O O O O O O Al O O Sm O Sm O O O Sm O Al O O Sm O Sm Sm O O", "tags": "11110010100100000000010111100001010100101010001010110011000111111111001122212222211122112112121211111212111212122212112122121212122112212111212211111111111111111111", "positions_angstrom": [[6.961, 4.76, 9.032], [3.021, 1.865, 12.026], [-0.089, 8.962, 14.825], [0.49, 7.47, 15.161], [0.617, 8.298, 5.692], [5.634, 7.336, 8.373], [7.66, 4.922, 14.836], [6.863, 6.361, 8.823], [-0.17, 8.028, 11.818], [8.092, 10.269, 7.769], [0.619, 5.64, 5.828], [5.054, 8.09, 9.676], [3.835, 1.949, 5.202], [0.667, 4.243, 6.658], [4.625, 6.351, 7.547], [8.202, 0.136, 6.174], [4.425, 3.103, 7.444], [7.179, 9.641, 5.362], [0.771, 4.534, 8.257], [8.822, 2.155, 8.403], [4.677, 1.736, 8.282], [5.632, 4.189, 9.672], [8.435, 2.931, 7.036], [2.501, 8.717, 9.428], [8.233, 3.926, 13.721], [2.439, 6.305, 11.651], [2.965, 0.974, 10.702], [1.352, 7.004, 6.288], [7.817, 1.752, 6.051], [5.42, 7.312, 5.201], [9.778, 3.491, 6.336], [0.089, 8.904, 10.436], [3.579, 0.453, 5.845], [8.806, 2.084, 12.021], [2.006, 3.444, 6.226], [3.745, 8.592, 10.445], [9.753, 10.49, 5.694], [1.272, 7.04, 7.922], [3.518, 7.53, 11.632], [5.799, 8.831, 5.767], [3.879, 10.113, 11.077], [2.869, 7.014, 5.74], [10.109, 8.948, 13.127], [7.788, 0.97, 8.817], [6.238, 1.427, 8.606], [0.658, 9.84, 6.19], [8.083, 4.731, 10.234], [2.009, 0.063, 5.635], [10.183, 6.216, 9.802], [0.725, 9.852, 7.799], [7.991, 0.41, 10.29], [7.239, 10.419, 12.776], [3.978, 0.544, 7.423], [3.627, 3.347, 6.048], [9.234, 5.593, 10.947], [1.571, 0.537, 10.031], [5.976, 8.555, 7.36], [4.214, 4.76, 5.449], [7.401, 4.099, 7.559], [1.059, 7.005, 12.116], [8.964, 7.045, 11.757], [3.857, 1.888, 9.681], [9.468, 3.283, 12.872], [1.045, 5.901, 9.04], [7.588, 1.085, 11.721], [6.821, 6.156, 14.201], [1.127, 9.598, 9.369], [9.978, 4.534, 11.91], [4.566, 9.791, 5.284], [4.319, 6.324, 5.944], [3.316, 6.055, 17.684], [2.258, 5.781, 10.1], [6.318, 4.36, 21.921], [8.906, 2.606, 23.02], [3.655, 9.609, 23.012], [2.355, 4.186, 17.493], [8.908, 9.606, 23.017], [7.759, 0.86, 23.445], [4.909, 6.107, 21.436], [2.187, 6.109, 21.632], [1.072, 4.36, 21.924], [4.682, 6.047, 19.289], [6.006, 2.251, 17.714], [-0.261, 2.661, 19.217], [8.905, 6.105, 23.019], [4.949, 4.362, 23.396], [1.18, 4.604, 15.782], [1.019, 4.346, 19.678], [-0.301, 7.862, 23.386], [0.859, 7.865, 19.818], [6.426, 8.12, 16.154], [1.072, 7.86, 21.916], [0.746, 6.382, 17.572], [7.757, 4.36, 23.448], [6.064, 6.171, 17.793], [-0.302, 4.355, 23.393], [4.756, 2.914, 13.804], [0.408, 0.8, 19.773], [2.311, 7.929, 17.608], [1.847, 0.736, 16.714], [3.499, 0.925, 19.728], [6.321, 7.854, 21.917], [2.953, 1.526, 15.226], [2.185, 2.612, 21.636], [6.117, 0.883, 19.854], [8.926, 7.472, 18.778], [3.507, 7.935, 15.986], [-0.34, 2.602, 21.438], [4.614, 2.531, 19.33], [7.439, 6.105, 21.626], [6.052, 4.34, 19.776], [4.906, 2.618, 21.436], [6.322, 0.859, 21.918], [2.184, 9.61, 21.624], [-0.358, 9.483, 19.268], [4.948, 0.861, 23.384], [4.914, 9.46, 15.998], [4.516, 9.822, 19.386], [7.759, 7.852, 23.445], [8.289, 9.926, 18.546], [7.434, 2.611, 21.631], [2.508, 7.863, 23.443], [3.579, 8.002, 19.194], [3.655, 2.611, 23.022], [0.915, 2.427, 17.569], [1.069, 0.859, 21.918], [5.924, 9.925, 17.845], [2.508, 0.858, 23.443], [5.562, 0.768, 15.389], [-0.343, 9.61, 21.432], [4.949, 7.86, 23.389], [7.192, 8.171, 18.088], [4.863, 2.581, 15.86], [2.508, 4.363, 23.453], [3.657, 6.11, 23.022], [-0.196, 6.085, 19.34], [4.908, 9.605, 21.429], [6.103, 7.918, 19.751], [9.148, 4.509, 19.053], [8.848, 5.42, 15.872], [-0.336, 6.105, 21.439], [3.474, 2.436, 17.523], [-0.301, 0.854, 23.392], [7.431, 9.607, 21.635], [0.084, 5.954, 15.94], [6.524, 4.118, 15.744], [3.6, 4.28, 19.292], [2.237, 3.405, 14.05], [8.91, 9.069, 15.397], [4.969, 0.627, 13.186], [5.177, 9.029, 14.045], [8.487, 2.066, 18.452], [0.915, 10.168, 15.235], [4.703, 3.56, 11.547], [3.012, 5.072, 12.502], [7.162, 0.864, 18.404], [0.879, 9.496, 17.728], [3.354, 10.004, 17.4], [7.358, 4.136, 17.939], [6.17, 1.875, 11.61], [4.935, 6.187, 15.744], [7.412, 8.428, 13.934], [0.199, 2.769, 13.698], [3.685, 4.292, 15.845]]}, "notes_on_the_results": {"known_limit": "Where our DFT code holds a lanthanide's 4f shell in the core, it uses pslibrary's PAW files with an added f projector. That projector was set by agreement with VASP, so a repeat in VASP isn't wholly independent. "}, "run_times": ["melt and quench of 2 cells with the learned potential PET-MAD, 64 runs (164 atoms): 2,030 to 4,439 s each on 4 vCPUs (AMD EPYC, Intel Xeon).", "r²SCAN relaxation in our DFT code, 128 runs (164 atoms): 111 to 1,265 s each on 16 vCPUs (AMD EPYC, Intel Xeon).", "HSE06 single point in our DFT code, 4 runs (164 atoms): 467 to 897 s each on 16 vCPUs (AMD EPYC, Intel Xeon)."]}